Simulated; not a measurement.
{"formula": "PbLaO", "space_group": "P4/nmm", "property": "band gap", "method": {"name": "HSE06, without phonons or spin–orbit coupling, but for the values that name the coupling", "program": "dft", "known_error": "In our tests HSE06 closed several narrow gaps, of up to 0.3 eV, and an optical one of 0.75 eV. A zero can also be false where the real crystal has a lower symmetry."}, "notes": ["The calculation keeps the crystal's symmetry, so it could miss a gap that needs orbitals or charges to order, or atoms to pair."], "structure": {"origin_choice": 2, "cell": {"a": 4.158, "c": 8.417}, "sites": [["Pb", "2c", 0.25, 0.25, 0.421], ["La", "2c", 0.25, 0.25, 0.8608], ["O", "2a", 0.75, 0.25, 0]], "relaxed_in": "r²SCAN", "starting_structure": "a calculated one from the Alexandria database"}, "values": {"band_gap_eV": 0.0, "band_gap_with_spin_orbit_eV": 0.0}, "ground_state": {"method": "r²SCAN", "program": "dft", "energy_above_hull_meV_per_atom": 0, "band_gap_eV": 0.0, "band_gap_with_spin_orbit_eV": 0.0, "magnetic_order": "none"}, "notes_on_the_results": {"notes": ["When HSE06 is made self-consistent with spin–orbit coupling, there is still no gap.", "The remaining notes are on the crystal's structure and ground state.", "Spin–orbit coupling takes the ground state's density of states at the Fermi level from 0.21 to 0.26 per eV per atom."]}, "run_times": {"this_property": ["HSE06 single point with band energies (6 atoms, 128 k-points, bands at 4 k-points): 25 s on 16 vCPUs (Intel Xeon).", "r²SCAN+SOC single point with band energies (6 atoms, 192 k-points, with a search for the band edges over many further k-points): 12 s on 16 vCPUs (Intel Xeon).", "HSE06+SOC single point with band energies (6 atoms, 128 k-points, bands at 1 k-point): 3.9 min on 16 vCPUs (Intel Xeon).", "Together these used 71 vCPU-minutes."]}}